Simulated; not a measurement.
{"formula": "NbS2Cl2", "space_group": "C2/m", "property": "relaxed structure and ground state", "method": {"name": "PBE+D3", "program": "dft", "in_general": "The crystal is relaxed with density functional theory in a plane-wave PAW code, using PBE+D3, with spin. That is PBE, a GGA functional, with the D3(BJ) correction for dispersion forces. DFT starts from a learned potential's guess (PET-MAD or PET-OMat) where that lies near the starting structure, and from the starting structure too where the guess goes far. A few collinear magnetic orders are tried wherever a moment survives, and the relaxation keeps the starting symmetry unless such an order lowers it. All this is at 0 K, for perfectly ordered crystals, without zero-point energy, spin–orbit coupling or a Hubbard U."}, "structure": {"cell": {"a": 6.219, "b": 11.087, "c": 6.627, "beta": 110.89}, "sites": [["Nb", "4g", 0, 0.1296, 0], ["S", "4i", 0.1522, 0, 0.3281], ["S", "4i", 0.3476, 0, 0.1412], ["Cl", "8j", 0.2229, 0.2072, 0.7674]], "relaxed_in": "PBE+D3", "starting_structure": "a measured one from the Crystallography Open Database", "before_relaxation": {"space_group": "C2/m", "cell": {"a": 6.278, "b": 11.091, "c": 6.693, "beta": 111.06}, "sites": [["Nb", "4g", 0, 0.1295, 0], ["S", "4i", 0.1468, 0, 0.3242], ["S", "4i", 0.3441, 0, 0.1477], ["Cl", "8j", 0.2214, 0.2077, 0.7653]]}}, "values": {"volume_Å3_per_atom": 21.34, "density_g_per_cm3": 3.55, "formation_energy_eV_per_atom": -1.116, "band_gap_eV": 1.35, "least_direct_gap_eV": 1.35, "magnetic_order": "none"}, "measured": ["Measured at an unlisted temperature: a = 6.278 Å, b = 11.091 Å, c = 6.693 Å and β = 111.06° (Rijnsdorp et al., Journal of Solid State Chemistry 30, 365, 1979; COD 1522781). The relaxed volume is 1.8% smaller. In the measured cell, the relaxed fractional coordinates put every atom within 0.06 Å of its measured place."], "notes_on_the_results": {"notes": ["Relaxed NbS₂Cl₂: space group C2/m, 10 atoms in the primitive cell, 21.34 Å³ per atom, 3.55 g/cm³", "Neighbours: Nb has 4 S (2 at 2.48 and 2 at 2.49 Å), 4 Cl (2 at 2.56 and 2 at 2.59 Å) and 1 Nb at 2.87 Å. S1 has 1 S at 2.02 Å and 2 Nb at 2.49 Å. S2 has 1 S at 2.02 Å and 2 Nb at 2.48 Å. Cl has 2 Nb at 2.56 and 2.59 Å (105° apart).", "The strongest bonds, judged by their lengths, form layers, and the shortest contact between those is S–S at 3.44 Å.", "Formation energy: −1.116 eV per atom, from bcc Nb (space group Im-3m), orthorhombic S₈ (space group Fddd) and Cl₂ molecules.", "Magnetism: no moments survive from a start with parallel spins.", "Band gap (PBE+D3): 1.35 eV, direct, at the zone-boundary point k = (0, 1, 0.5). The conduction bands are as low at a point near k = (0.08, 1, 0.35), to within 0.01 eV. Here k is in the reciprocal axes of the conventional cell."]}, "run_times": {"this_calculation": ["PBE+D3 single point (10 atoms, 45 k-points, spin-polarised): 9 s on 4 vCPUs (AMD EPYC).", "PBE+D3 relaxation (10 atoms, 45 k-points, 8 steps): 13 s on 4 vCPUs (AMD EPYC).", "PBE+D3 relaxation (10 atoms, 192 k-points, 2 steps): 4 s on 16 vCPUs (AMD EPYC).", "PBE+D3 single point with band energies, 2 runs (10 atoms, 48 k-points): 8 s (bands at 50 k-points) and 14 s (bands at 118 k-points) on 4 vCPUs (AMD EPYC).", "s-dftd3, D3 dispersion energies at several volumes (10 atoms): 1 s on 4 vCPUs (Intel Xeon).", "Together these used 4.1 vCPU-minutes."]}}